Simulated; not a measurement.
{"formula": "Ba8RhAs3Br4", "space_group": "R-3m", "property": "orbital make-up of the electronic states", "method": {"name": "r²SCAN+rVV10, with Löwdin's projections of the states", "program": "our DFT code", "known_error": "In our tests on 61 crystals, our DFT code and VASP agreed within 0.05 eV on a centre and 1 point on a share nine times in ten, but another choice of orbitals often changes a share by 10 to 60% of itself, and typically moves a centre by 0.1 eV, or by 0.3 for an early metal's d and 0.7 for a metal's p."}, "notes": ["Our DFT code projects the states on free atoms' orbitals, made orthogonal by Löwdin's method, and our own script averages over energy, so counts and shares are approximate.", "A shell's centre is the mean energy of the middle 80% of its filled states, over all its element's atoms, and its marks are the means around their 10% and 90% points. Its count includes its share of the bonds, so a formally empty shell has one too.", "Energies are from the valence-band top, and states are counted down to −12 eV, or −17 for Ba 5p, As 4s, As 4p and Br 4p. A shell may have gaps between its marks, so its centre is a mean and needn't be a level. Weight in a distant band can pull a mark far out, and the centre too.", "The shares of the highest filled and the lowest empty state are means over any states that are degenerate with them. Those within 0.3 eV can differ, since a flatter band nearby can outweigh that state.", "The rest of the states lies in shells that aren't named, such as most elements' outer s, or in no orbital, as between the atoms. Most metals' empty p shells aren't projected on, so their neighbours' counts and shares take in part of that weight.", "The empty d shell of Ba is projected on for the shares, and not for the counts.", "The d shell of Ba is wide enough to take in part of the neighbours' states, so its weight in the filled states can be too high.", "These states are calculated without spin–orbit coupling, which would split Ba 5p and Br 4p.", "The remaining notes are on the crystal's structure and ground state.", "In our tests on compounds of Rh, Ir, Pd, Pt or Au with oxygen or a halogen, the gap in r²SCAN+rVV10 was typically 30 to 50% narrower than HSE06's, which may itself be too wide."], "values": {"filled_shells": {"Ba 5p": {"electrons_per_atom": 6.0, "centre_eV": -12.85, "lower_mark_eV": -13.1, "upper_mark_eV": -12.6}, "Rh 4d": {"electrons_per_atom": 9.2, "centre_eV": -0.44, "lower_mark_eV": -0.7, "upper_mark_eV": -0.3}, "As 4s": {"electrons_per_atom": 1.8, "centre_eV": -8.29, "lower_mark_eV": -9.8, "upper_mark_eV": -8.2}, "As 4p": {"electrons_per_atom": 5.0, "centre_eV": -0.37, "lower_mark_eV": -1.2, "upper_mark_eV": -0.1}, "Br 4p": {"electrons_per_atom": 5.8, "centre_eV": -4.14, "lower_mark_eV": -4.4, "upper_mark_eV": -3.8}}, "shares_within_0.3_eV_of_the_valence_band_top_percent": {"As 4p": 49, "Ba 5d": 25, "Rh 4d": 15, "Br 4p": 1, "the rest": 10}, "shares_within_0.3_eV_of_the_conduction_band_bottom_percent": {"Ba 5d": 78, "Rh 4d": 3, "As 4p": 3, "Br 4p": 1, "the rest": 15}, "shares_of_the_highest_filled_state_percent": {"Ba 5d": 39, "As 4p": 15, "Rh 4d": 5, "Br 4p": 3, "the rest": 39}, "shares_of_the_lowest_empty_state_percent": {"Ba 5d": 85, "Rh 4d": 10, "the rest": 4}}, "structure": {"cell": {"a": 9.37, "c": 23.418}, "sites": [["Ba", "6c", 0, 0, 0.2593], ["Ba", "18h", 0.162, 0.838, 0.0714], ["Rh", "3a", 0, 0, 0], ["As", "9e", 0.5, 0, 0], ["Br", "3b", 0, 0, 0.5], ["Br", "9d", 0.5, 0, 0.5]], "relaxed_in": "r²SCAN+rVV10", "starting_structure": "a calculated one from the Alexandria database"}, "ground_state": {"method": "r²SCAN+rVV10", "program": "our DFT code", "energy_above_hull_meV_per_atom": 0, "magnetic_order": "none"}, "notes_on_the_results": {"notes": ["The highest energy at which Ba 5p holds most of the states is −12.63 eV, and the next band begins 4.20 eV above that."]}, "run_times": {"this_property": ["Our DFT code, r²SCAN+rVV10 single point with density of states, 2 runs (16 atoms, 4×4×4 k-mesh, 8×8×8 k-mesh for the density of states): 31 to 32 s each on 16 vCPUs (AMD EPYC).", "Of these, the runs added for the analysis of the shells (methods run: r²SCAN+rVV10) used 8.3 vCPU-minutes.", "Of these, the runs added for the analysis of the band edges (methods run: r²SCAN+rVV10) used 8.5 vCPU-minutes.", "A calculation may also rest on runs that weren't added for it."]}}